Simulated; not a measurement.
{"formula": "Cs2HfF6", "space_group": "P-3m1", "property": "relaxed structure and ground state", "method": {"name": "PBEsol", "program": "dft", "in_general": "The crystal is relaxed with density functional theory in a plane-wave PAW code, using PBEsol, a GGA functional, with spin. DFT starts from a learned potential's guess (PET-MAD or PET-OMat) where that lies near the starting structure, and from the starting structure too where the guess goes far. A few collinear magnetic orders are tried wherever a moment survives, and the relaxation keeps the starting symmetry unless such an order lowers it. All this is at 0 K, for perfectly ordered crystals, without zero-point energy, spin–orbit coupling, a Hubbard U or long-range dispersion forces."}, "values": {"volume_Å3_per_atom": 19.34, "density_g_per_cm3": 5.33, "formation_energy_eV_per_atom": -3.446, "band_gap_eV": 7.39, "least_direct_gap_eV": 7.4, "magnetic_order": "none"}, "structure": {"cell": {"a": 6.34, "c": 5}, "sites": [["Cs", "2d", "1/3", "2/3", 0.304], ["Hf", "1a", 0, 0, 0], ["F", "6i", 0.1522, 0.8478, 0.7785]], "relaxed_in": "PBEsol", "starting_structure": "a measured one from the Crystallography Open Database", "before_relaxation": {"space_group": "P-3m1", "cell": {"a": 6.39, "c": 5}, "sites": [["Cs", "2d", "1/3", "2/3", 0.308], ["Hf", "1a", 0, 0, 0], ["F", "6i", 0.16, 0.84, 0.802]]}}, "measured": ["Measured at an unlisted temperature: a = 6.390 Å and c = 5.000 Å (Bode and Teufer, Zeitschrift für anorganische und allgemeine Chemie 283, 18, 1956; COD 1534289). The relaxed volume is 1.6% smaller. In the measured cell, the relaxed fractional coordinates put every atom within 0.15 Å of its measured place."], "notes_on_the_results": {"notes": ["Relaxed Cs₂HfF₆: space group P-3m1, 9 atoms in the primitive cell, 19.34 Å³ per atom, 5.33 g/cm³", "Neighbours: Cs has 12 F (3 at 3.10, 6 at 3.20 and 3 at 3.29 Å) [CsF₁₂ anticuboctahedron]. Hf has 6 F at 2.01 Å [HfF₆ octahedron]. F has 1 Hf at 2.01 Å and 4 Cs (1 at 3.10, 2 at 3.20 and 1 at 3.29 Å). The shortest Cs–Hf distance is 3.96 Å.", "DFT ends in this structure both from the starting structure and from a learned potential's guess.", "Formation energy: −3.446 eV per atom, from bcc Cs (space group Im-3m), hcp Hf (space group P6_3/mmc) and F₂ molecules.", "Magnetism: no moments survive from a start with parallel spins.", "Band gap (PBEsol): 7.39 eV, indirect, from a point near k = (0.06, 0.06, 0) to Γ. At their nearest, the two edges' k-points lie 0.12 Å⁻¹ apart. The least direct gap is 7.40 eV, at Γ. Here k is in the reciprocal axes of the conventional cell."]}, "run_times": {"this_calculation": ["PBEsol single point, 3 runs (9 atoms): from 2 s (243 k-points) to 5 s (60 k-points, spin-polarised) on 4 vCPUs (AMD EPYC), summing to 11 s.", "PBEsol relaxation, 2 runs (9 atoms): 4 s (36 k-points, 4 steps) and 6 s (60 k-points, 5 steps) on 4 vCPUs (AMD EPYC).", "PBEsol single point with band energies, 2 runs (9 atoms, 80 k-points): 2 s (bands at 27 k-points) and 4 s (bands at 69 k-points) on 4 vCPUs (AMD EPYC).", "Together these used 1.8 vCPU-minutes."]}}